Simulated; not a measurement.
{"formula": "BaSr3Au4", "space_group": "Im-3m", "property": "electric field gradients and quadrupole couplings", "method": {"name": "r²SCAN", "program": "dft", "known_error": "These runs use's own PAW data, which differ from the ground state's."}, "notes": ["The gradients are for atoms at rest. Vzz is the tensor's principal value of largest size. A coupling is the size of eQVzz/h, for the isotope's tabulated quadrupole moment Q (Stone, IAEA, INDC(NDS)-0833, 2021).", "Spin–orbit coupling is left out, which can move the gradients at and beside Au. In our tests it moved some heavy elements' by next to nothing, and Bi's in Bi₂Se₃ by over half."], "caution": "Some of these results are doubtful; see the notes after them.", "structure": {"cell": {"a": 7.707}, "sites": [["Ba", "2a", 0, 0, 0], ["Sr", "6b", 0, 0.5, 0.5], ["Au", "8c", 0.25, 0.25, 0.25]], "relaxed_in": "r²SCAN", "starting_structure": "a calculated one from the Alexandria database"}, "values": {"sites": {"Ba": {"Vzz_1e21_V_per_m2": 0.0}, "Sr": {"Vzz_1e21_V_per_m2": 1.47, "asymmetry": 0.0, "isotope": "87Sr", "quadrupole_coupling_size_MHz": 10.8, "highest_NQR_line_MHz": 1.8}, "Au": {"Vzz_1e21_V_per_m2": 9.06, "asymmetry": 0.0, "Vzz_axis": "along ⟨111⟩ (towards a neighbouring Ba)", "isotope": "197Au", "quadrupole_coupling_size_MHz": 120, "highest_NQR_line_MHz": 59.9}}}, "ground_state": {"method": "r²SCAN", "program": "dft", "energy_above_hull_meV_per_atom": 58, "magnetic_order": "none"}, "notes_on_the_results": {"notes": ["Among the atoms of Au, Vzz lies along 4 different directions.", "By Löwdin's projections in the DFT code, Au's d orbitals hold 9.71 electrons, and dxy + dx²−y² − (dxz + dyz)/2 − dz² is +0.01, with z along the axis of Vzz. These counts move charge from anions to cations, so they compare only between sites with like neighbours, and to about 0.03 electron. A positive imbalance makes Vzz more positive, but uneven p orbitals, which aren't counted, often outweigh it.", "The gradient at Au is less sure than the known error says. Those of linear gold(I) were 11 to 38% too small, and those of square-planar gold(III) up to 1.9 mm/s off, most of all where the measured one is near zero.", "At Sr, a coarser mesh of k-points may change the gradient by up to a quarter, or by 0.04 × 10²¹ V/m² where it is small."]}, "run_times": {"this_property": ["r²SCAN single point with electric field gradients (8 atoms, 12×12×12 k-mesh): 18 s on 4 vCPUs (Intel Xeon).", "r²SCAN single point with electric field gradients on a coarser k-mesh as a check (8 atoms, 10×10×10 k-mesh): 14 s on 4 vCPUs (Intel Xeon).", "r²SCAN single point (8 atoms, 8×8×8 k-mesh): 16 s on 4 vCPUs (AMD EPYC).", "Together these used 3.2 vCPU-minutes."]}}